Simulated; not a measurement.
{"material": "Fm-3m NbN(100) on Pnma Ni₂Ge(001)", "family": "joints between two conductors", "design": {"substrate": "Ni2Ge", "film": "NbN", "fit": 1}, "method": "One abrupt interface between two stoichiometric slabs in vacuum, at 0 K, with the film strained to the substrate. Indices are on the axes of each space group's standard setting. Each crystal was relaxed beforehand in r²SCAN+rVV10 in VASP. The learned potential PET-MAD ranked its faces and endings, and with D3 chose the arrangement, and but for magnetic metals and some other magnets set the film's thinning and inner displacements and each slab's far face, which DFT holds as they are. r²SCAN+rVV10 in our DFT code (PAW, 480 eV, dipole correction) relaxed up to 6 Å on each side of the interface, and the same atoms of each slab alone, for up to three pairs of endings. The values are those of the pair with the highest work of separation less the cost of its two cuts, which is the potential's less what the bare slabs gain in DFT.", "check_against_measurements": {"summary": "The works were compared with published values for 30 pairs. The 6 pairs of solid elements, whose values rest on estimated surface energies, were 0.27 J/m² off (root mean square), but the 24 of a metal on a carbide, nitride or boride, mostly measured as liquid drops and then raised by 28% (the median by which the solid metals' calculated surface energies exceed their liquids' measured surface tensions), were 1.3 J/m² too high on average, and their differences hardly beat predicting none (1.15 against 1.26 J/m²). The work functions of 41 faces, nearly all of elements, were 0.31 eV off, and 0.11 eV too low on average. Works between other compounds, and the distance, are unchecked. About a fifth of the library was added after this comparison: most of its magnets, ordered alloys and semimetals, every crystal of over 24 atoms, and those with Pr, Nd or a noble gas.", "properties": {"work of separation": {"bar": "missed, with an error in a change of 1.18 J/m², against a bar of 0.45 and 1.44 for predicting no change", "least_change_taken_as_resolved": "1.45 J/m²"}, "contact potential": {"bar": "missed, with an error in a change of 0.41 eV, against a bar of 0.30 and 0.82 for predicting no change", "least_change_taken_as_resolved": "0.45 eV"}}}, "warnings": ["Nothing tests how far the two crystals would react in time, or whether this interface could be grown. Other faces, endings or oxygen contents can give very different values."], "substrate": {"formula": "Ni2Ge", "space_group": "Pnma", "lattice_lengths_A": [5.055, 3.787, 7.165], "face": "(001)", "cells_in_the_ending": 1, "outer_planes_before_relaxing": "Ni, Ni at 0.6 Å, Ge at 1.3 Å, Ni at 1.7 Å", "on_the_relaxed_bare_face": "each element's outermost atom lies at a depth of 0.0 Å for Ni and 0.6 Å for Ge", "bare_work_function_eV": 4.77}, "film": {"formula": "NbN", "space_group": "Fm-3m", "lattice_lengths_A": [4.404, 4.404, 4.404], "face": "(100)", "cells_in_the_ending": 1, "outer_planes_before_relaxing": "NbN, NbN at 2.2 Å", "on_the_relaxed_bare_face": "each element's outermost atom lies at a depth of 0.0 Å for N and 0.4 Å for Nb", "note": "The lattice lengths are the unstrained crystal's, and the bare levels the strained film's.", "bare_work_function_eV": 3.11}, "fit": "6 cells of NbN(100) on 3 of Ni₂Ge(001), with [011] along [1-10], in 57.4 Å² and 144 atoms; the film is strained by +2.7% and −3.9% in the plane and +0.5% along its normal", "values": {"work_of_separation_J_per_m2": 2.78, "shortest_distance_across_A": 1.91, "contact_potential_eV": -1.66}, "standard_errors": {}, "definitions": {"work_of_separation_J_per_m2": "The energy to part the interface into two relaxed slabs, with the film still strained.", "shortest_distance_across_A": "The shortest distance between an atom of the substrate and one of the film.", "contact_potential_eV": "The film's work function less the substrate's, on the bare faces that join."}, "search": ["the learned potential PET-MAD, with D3's dispersion, relaxed 30 placings of 3 pairs of endings, and has a work of separation of 2.76 J/m² for this one", "Ni₂Ge ends, before relaxing and in one cell of its face, in Ni, Ni at 0.6 Å, Ge at 1.3 Å, Ni at 1.7 Å", "NbN ends, before relaxing and in one cell of its face, in NbN, NbN at 2.2 Å"], "other_endings": ["in the same DFT with Ni₂Ge ending in Ni, Ge at 0.4 Å, Ni at 1.1 Å, Ni at 1.7 Å, which ranks 0.37 J/m² behind: contact potential −1.50 eV and work of separation 2.34 J/m², with a bare work function of 4.61 eV for Ni₂Ge and N–Ni nearest across (its joined cell's furthest atom, of Ni, moved 2.00 Å; less sure, for a rearranged joined cell)", "in the same DFT with Ni₂Ge ending in Ge, Ni at 0.4 Å, Ni at 1.2 Å, Ge at 1.6 Å, which ranks 0.92 J/m² behind: contact potential −1.81 eV and work of separation 1.85 J/m², with a bare work function of 4.92 eV for Ni₂Ge and N–Ni nearest across (its joined cell's furthest atom, of Nb, moved 1.02 Å)"], "bonding": "shortest distance across 1.91 Å (N–Ni, the film's atom first); contacts within 1.17 times their covalent radii and 0.7 Å of both atoms' shortest: N–Ni 7.0 per nm² at 1.91–2.09 Å, Nb–Ni 20.9 per nm² at 2.49–3.28 Å, Nb–Ge 5.2 per nm² at 3.09–3.24 Å", "structure": {"cell_A": [[3.787, 5.055, 0.0], [-7.573, 5.055, 0.0], [0.0, 0.0, 40.32]], "symbols": "Ge Ni Ni Ge Ni Ni Ge Ni Ni Ge Ni Ni Ge Ni Ni Ge Ni Ni Ge Ni Ni Ge Ni Ni Ge Ni Ni Ge Ni Ni Ge Ni Ni Ge Ni Ni Ge Ni Ni Ge Ni Ni Ge Ni Ni Ge Ni Ni Ge Ni Ni Ge Ni Ni Ge Ni Ni Ge Ni Ni Ge Ni Ni Ge Ni Ni Ge Ni Ni Ge Ni Ni Nb N Nb N Nb N Nb N Nb N Nb N Nb N Nb N Nb N Nb N Nb N Nb N Nb N Nb N Nb N Nb N Nb N Nb N Nb N Nb N Nb N Nb N Nb N Nb N Nb N Nb N Nb N Nb N Nb N Nb N Nb N Nb N Nb N Nb N Nb N Nb N", "substrate_atoms": 72, "positions_from_the_learned_potential_A": [[-0.95, 5.99, 6.95], [-4.73, 3.4, 7.4], [-2.84, 6.81, 8.13], [-2.84, 9.19, 8.46], [-0.95, 5.31, 9.31], [-0.95, 7.83, 9.83], [-2.84, 6.54, 10.49], [-2.84, 9.25, 10.86], [-0.95, 5.92, 11.76], [-4.73, 3.59, 12.13], [-2.84, 7.36, 12.81], [-6.63, 4.83, 13.4], [-0.95, 6.12, 14.09], [-4.73, 3.4, 14.47], [-2.85, 6.73, 15.32], [-2.83, 9.1, 15.67], [-0.93, 5.34, 16.41], [-0.86, 7.9, 16.97], [-2.8, 6.72, 17.67], [-2.96, 9.17, 17.96], [-0.99, 6.06, 18.95], [-4.74, 3.89, 19.19], [-2.6, 7.55, 20.15], [-6.52, 5.22, 20.06], [-4.73, 5.99, 6.95], [-4.73, 8.45, 7.4], [0.95, 1.75, 8.13], [0.95, 4.14, 8.46], [-4.73, 5.31, 9.31], [-4.73, 7.83, 9.83], [0.95, 1.48, 10.49], [0.95, 4.2, 10.86], [-4.73, 5.92, 11.76], [-4.73, 8.65, 12.13], [0.95, 2.3, 12.81], [0.95, 4.83, 13.4], [-4.73, 6.12, 14.09], [-4.73, 8.45, 14.47], [0.94, 1.65, 15.35], [0.94, 4.0, 15.72], [-4.75, 5.34, 16.5], [-4.79, 7.83, 16.87], [0.96, 1.48, 17.74], [1.0, 4.18, 18.05], [-4.59, 6.41, 19.05], [-4.66, 8.86, 19.6], [0.97, 2.54, 19.95], [0.85, 5.16, 20.32], [-0.95, 0.93, 6.95], [-0.95, 3.4, 7.4], [0.95, 6.81, 8.13], [-2.84, 4.14, 8.46], [2.84, 5.31, 9.31], [-0.95, 2.77, 9.83], [0.95, 6.54, 10.49], [-2.84, 4.2, 10.86], [-0.95, 0.86, 11.76], [-0.95, 3.59, 12.13], [-2.84, 2.3, 12.81], [-2.84, 4.83, 13.4], [-0.95, 1.06, 14.09], [-0.95, 3.4, 14.47], [0.95, 6.76, 15.3], [-2.84, 4.04, 15.7], [2.84, 5.33, 16.47], [-0.96, 2.81, 16.99], [0.94, 6.46, 17.61], [-2.77, 4.42, 17.99], [-0.98, 1.11, 19.04], [-0.98, 3.77, 19.48], [-2.91, 2.52, 19.68], [-3.04, 5.0, 20.37], [-1.91, 7.25, 33.08], [-4.12, 6.83, 33.37], [-4.1, 6.84, 31.16], [-1.89, 7.26, 30.96], [-1.91, 7.26, 28.79], [-4.12, 6.83, 28.8], [-4.22, 6.85, 26.48], [-2.06, 7.29, 26.55], [-1.71, 7.31, 24.34], [-3.93, 6.92, 24.24], [-4.28, 6.9, 22.05], [-1.89, 7.31, 22.07], [0.61, 5.57, 33.08], [-1.6, 5.15, 33.37], [-1.58, 5.16, 31.16], [0.63, 5.58, 30.96], [0.61, 5.57, 28.79], [-1.6, 5.15, 28.8], [-1.38, 5.25, 26.58], [0.83, 5.7, 26.62], [0.56, 5.64, 24.46], [-1.69, 5.14, 24.36], [-1.34, 5.28, 22.24], [0.78, 5.67, 22.22], [-4.44, 8.94, 33.08], [0.93, 3.46, 33.37], [0.95, 3.47, 31.16], [-4.42, 8.95, 30.96], [-4.44, 8.94, 28.79], [0.93, 3.46, 28.8], [0.81, 3.53, 26.67], [-4.41, 9.01, 26.68], [-4.5, 8.98, 24.45], [1.0, 3.53, 24.51], [1.01, 3.52, 22.36], [-4.39, 9.12, 22.39], [-3.81, 4.73, 33.08], [-6.01, 4.3, 33.37], [-6.0, 4.31, 31.16], [-3.79, 4.73, 30.96], [-3.81, 4.73, 28.79], [-6.02, 4.3, 28.8], [-5.83, 4.38, 26.66], [-3.6, 4.83, 26.61], [-3.91, 4.77, 24.42], [-6.13, 4.32, 24.47], [-5.91, 4.32, 22.31], [-3.72, 4.83, 22.2], [-1.28, 3.04, 33.08], [-3.49, 2.62, 33.37], [-3.47, 2.63, 31.16], [-1.26, 3.05, 30.96], [-1.28, 3.04, 28.79], [-3.49, 2.62, 28.8], [-3.63, 2.68, 26.56], [-1.43, 3.1, 26.63], [-1.08, 3.07, 24.45], [-3.28, 2.72, 24.33], [-3.5, 2.7, 22.12], [-1.22, 3.04, 22.36], [-6.33, 6.41, 33.08], [-0.96, 0.93, 33.37], [-0.95, 0.94, 31.16], [-6.31, 6.42, 30.96], [-6.33, 6.41, 28.79], [-0.97, 0.93, 28.8], [-0.77, 1.09, 26.68], [-6.29, 6.48, 26.5], [-6.18, 6.47, 24.25], [-0.92, 0.97, 24.48], [-0.89, 1.08, 21.68], [-6.35, 6.44, 21.84]], "relaxed_positions_A": [[-0.95, 5.99, 6.95], [-4.73, 3.4, 7.4], [-2.84, 6.81, 8.13], [-2.84, 9.19, 8.46], [-0.95, 5.31, 9.31], [-0.95, 7.83, 9.83], [-2.84, 6.54, 10.49], [-2.84, 9.25, 10.86], [-0.95, 5.92, 11.76], [-4.73, 3.59, 12.13], [-2.84, 7.36, 12.81], [-6.63, 4.83, 13.4], [-0.95, 6.12, 14.09], [-4.73, 3.4, 14.47], [-2.84, 6.72, 15.33], [-2.84, 9.05, 15.71], [-0.92, 5.32, 16.39], [-0.89, 7.84, 16.97], [-2.81, 6.62, 17.68], [-2.93, 9.11, 18.06], [-0.94, 6.07, 18.96], [-4.71, 3.63, 19.26], [-2.71, 7.39, 20.15], [-6.43, 5.1, 20.21], [-4.73, 5.99, 6.95], [-4.73, 8.45, 7.4], [0.95, 1.75, 8.13], [0.95, 4.14, 8.46], [-4.73, 5.31, 9.31], [-4.73, 7.83, 9.83], [0.95, 1.48, 10.49], [0.95, 4.2, 10.86], [-4.73, 5.92, 11.76], [-4.73, 8.65, 12.13], [0.95, 2.3, 12.81], [0.95, 4.83, 13.4], [-4.73, 6.12, 14.09], [-4.73, 8.45, 14.47], [0.94, 1.64, 15.34], [0.94, 3.97, 15.73], [-4.74, 5.31, 16.42], [-4.8, 7.81, 16.96], [0.95, 1.35, 17.69], [0.98, 4.22, 18.05], [-4.62, 6.19, 19.0], [-4.73, 8.6, 19.57], [0.81, 2.43, 19.76], [0.85, 4.98, 20.42], [-0.95, 0.93, 6.95], [-0.95, 3.4, 7.4], [0.95, 6.81, 8.13], [-2.84, 4.14, 8.46], [2.84, 5.31, 9.31], [-0.95, 2.77, 9.83], [0.95, 6.54, 10.49], [-2.84, 4.2, 10.86], [-0.95, 0.86, 11.76], [-0.95, 3.59, 12.13], [-2.84, 2.3, 12.81], [-2.84, 4.83, 13.4], [-0.95, 1.06, 14.09], [-0.95, 3.4, 14.47], [0.95, 6.75, 15.3], [-2.83, 4.02, 15.71], [2.84, 5.3, 16.4], [-0.92, 2.78, 17.06], [0.99, 6.47, 17.6], [-2.8, 4.32, 18.01], [-0.95, 0.79, 19.05], [-1.01, 3.79, 19.47], [-2.77, 2.34, 19.74], [-3.07, 4.8, 20.43], [-1.71, 7.07, 33.16], [-3.92, 6.65, 33.45], [-3.9, 6.66, 31.24], [-1.69, 7.08, 31.04], [-1.71, 7.07, 28.87], [-3.92, 6.65, 28.87], [-3.85, 6.71, 26.69], [-1.78, 7.01, 26.54], [-1.55, 7.03, 24.28], [-3.79, 6.67, 24.39], [-4.16, 6.67, 22.21], [-1.84, 7.02, 22.01], [0.81, 5.39, 33.16], [-1.39, 4.97, 33.45], [-1.38, 4.97, 31.24], [0.83, 5.39, 31.04], [0.81, 5.39, 28.87], [-1.4, 4.97, 28.87], [-1.28, 4.9, 26.68], [0.96, 5.41, 26.7], [0.71, 5.42, 24.53], [-1.49, 4.88, 24.44], [-1.26, 5.06, 22.28], [0.93, 5.38, 22.33], [-4.23, 8.76, 33.16], [1.13, 3.28, 33.45], [1.15, 3.29, 31.24], [-4.22, 8.76, 31.04], [-4.24, 8.76, 28.87], [1.13, 3.28, 28.87], [0.92, 3.25, 26.73], [-4.4, 8.77, 26.72], [-4.27, 8.77, 24.5], [1.2, 3.31, 24.53], [1.19, 3.17, 22.32], [-4.26, 8.91, 22.45], [-3.6, 4.54, 33.16], [-5.81, 4.12, 33.45], [-5.79, 4.13, 31.24], [-3.58, 4.55, 31.04], [-3.61, 4.55, 28.87], [-5.81, 4.12, 28.87], [-5.93, 4.1, 26.76], [-3.61, 4.55, 26.66], [-3.76, 4.53, 24.41], [-5.91, 4.07, 24.51], [-5.73, 4.02, 22.34], [-3.53, 4.57, 22.26], [-1.08, 2.86, 33.16], [-3.29, 2.44, 33.45], [-3.27, 2.45, 31.24], [-1.06, 2.87, 31.04], [-1.08, 2.86, 28.87], [-3.29, 2.44, 28.87], [-3.49, 2.39, 26.71], [-1.3, 2.78, 26.69], [-0.92, 2.82, 24.51], [-3.15, 2.49, 24.44], [-3.43, 2.39, 22.17], [-1.06, 2.77, 22.43], [-6.13, 6.23, 33.16], [-0.76, 0.75, 33.45], [-0.74, 0.76, 31.24], [-6.11, 6.24, 31.04], [-6.13, 6.23, 28.87], [-0.76, 0.75, 28.87], [-0.58, 0.79, 26.74], [-5.98, 6.26, 26.57], [-6.02, 6.23, 24.31], [-0.75, 0.74, 24.54], [-0.81, 0.86, 21.68], [-6.28, 6.08, 22.05]], "largest_force_eV_per_A": 0.065}, "run_times": ["structure search with the learned potential PET-MAD and D3 (144 atoms): 489 s on 16 vCPUs (AMD EPYC).", "r²SCAN+rVV10 relaxation of a slab in our DFT code, 11 runs (72 to 144 atoms): 82 to 1,971 s each on 16 vCPUs (AMD EPYC).", "r²SCAN+rVV10 single point of a slab in our DFT code, 7 runs (72 to 144 atoms): 48 to 403 s each on 16 vCPUs (AMD EPYC)."]}